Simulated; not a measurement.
{"formula": "GdCoC", "space_group": "P4_2/mmc", "property": "Bader charges", "method": {"name": "r²SCAN, with Bader's analysis of the density", "program": "our DFT code", "known_error": "In our tests on over 100 crystals, our DFT code's and VASP's mean charges of an element differed by 0.01 e in the median, and by about 0.3 e at most, in perchlorates, where our DFT code's match a calculation with all the electrons."}, "notes": ["A Bader charge is not an oxidation state: in a salt it's usually smaller, and in an alloy it also counts how the atoms share the space.", "Our own script averages the atoms' charges, and gives any maximum of the density on a bond between two like atoms of a non-metal or metalloid to those atoms.", "Electrons between the atoms, as in an electride, count as an atom's unless the density has a maximum there.", "The remaining notes are on the crystal's structure and ground state.", "r²SCAN can give a metal moments that are too large, or that the real one lacks, and can choose the wrong order."], "structure": {"cell": {"a": 3.643, "c": 7.082}, "sites": [["Gd", "2e", 0, 0, 0.25], ["Co", "2b", 0.5, 0.5, 0], ["C", "2c", 0, 0.5, 0]], "relaxed_in": "r²SCAN", "starting_structure": "a calculated one from the Materials Project"}, "values": {"mean_charges_e": {"Gd": 1.68, "Co": -0.05, "C": -1.63}, "mean_basin_volumes_Å3": {"Gd": 16.6, "Co": 16.9, "C": 13.5}}, "ground_state": {"method": "r²SCAN", "program": "our DFT code", "energy_above_hull_meV_per_atom": 0, "magnetic_order": "antiferromagnetic"}, "run_times": {"this_property": ["Our DFT code, r²SCAN single point with Bader charges (12 atoms, 490 k-points, spin-polarised): 25 s on 16 vCPUs (AMD EPYC)."]}}